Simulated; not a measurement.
{"formula": "RhPtSb4", "space_group": "P2_1/c", "property": "Mössbauer parameters", "of": {"nucleus": "121Sb"}, "method": {"name": "r²SCAN", "program": "dft", "known_error": "In our tests its isomer shifts missed 16 measured ones by 0.5 mm/s on average, and its quadrupole couplings missed 83 measured ones of various elements, three of them Sb's, by 10% in the median."}, "notes": ["The parameters are for atoms at rest. Velocities are for the γ ray of 37.13 keV. The coupling is eQVzz, for the ground level's tabulated quadrupole moment Q of −543 mb (Stone, IAEA, INDC(NDS)-0833, 2021). A site's number counts its element's sites in the structure's order.", "The isomer shift is against InSb, from the density at the nucleus by a straight line that is fitted to the measured shifts of 16 sites. In our tests that line put InSb itself at +0.47 mm/s, and not at zero. How well it ranks similar crystals hasn't been tested.", "Spin–orbit coupling is left out, which can move the gradients at and beside Pt and Sb. In our tests it moved some heavy elements' by next to nothing, and Bi's in Bi₂Se₃ by over half."], "values": {"sites": {"Sb1": {"isomer_shift_mm_per_s": -0.58, "quadrupole_coupling_mm_per_s": 3.77, "Vzz_1e21_V_per_m2": -8.59, "asymmetry": 0.75, "Vzz_axis": "at 23° to its shortest bond (to Rh)"}, "Sb2": {"isomer_shift_mm_per_s": -0.47, "quadrupole_coupling_mm_per_s": 3.73, "Vzz_1e21_V_per_m2": -8.5, "asymmetry": 0.45, "Vzz_axis": "towards a neighbouring Rh"}}, "mean_isomer_shift_mm_per_s": -0.53}, "structure": {"cell": {"a": 6.472, "b": 6.468, "c": 6.466, "beta": 90.14}, "sites": [["Rh", "2a", 0, 0, 0], ["Pt", "2d", 0.5, 0, 0.5], ["Sb", "4e", 0.1212, 0.1297, 0.3715], ["Sb", "4e", 0.369, 0.6226, 0.376]], "relaxed_in": "r²SCAN", "starting_structure": "a calculated one from the Alexandria database"}, "ground_state": {"method": "r²SCAN", "program": "dft", "energy_above_hull_meV_per_atom": 59, "magnetic_order": "none"}, "notes_on_the_results": {"notes": ["By Löwdin's projections, Sb1's valence shell holds 1.70 s and 3.22 p electrons, of which the p orbital along the axis of Vzz holds 1.13 electrons, and the two across it 1.05 each on average; Sb2's valence shell holds 1.70 s and 3.25 p electrons, of which the p orbital along the axis of Vzz holds 1.14 electrons, and the two across it 1.06 each on average. These counts move charge from anions to cations, so they compare only between sites with like neighbours, and to about 0.03 electron. In our tests an imbalance of under 0.2 electron followed the gradient poorly. In a few test crystals an s electron was worth about −19 mm/s of shift, and a p electron +1."]}, "run_times": {"this_property": ["r²SCAN single point with electric field gradients, 2 runs (12 atoms): 19 s (320 k-points) and 38 s (686 k-points) on 16 vCPUs (Intel Xeon).", "r²SCAN single point (12 atoms, 320 k-points): 34 s on 16 vCPUs (Intel Xeon).", "Together these used 24 vCPU-minutes."]}}